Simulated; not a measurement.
{"formula": "Am3Si4", "space_group": "Immm", "property": "orbital make-up of the electronic states", "method": {"name": "r²SCAN, with Löwdin's projections of the states", "program": "our DFT code", "known_error": "In our tests on 61 crystals, our DFT code and VASP agreed within 0.05 eV on a centre and 1 point on a share nine times in ten, but another choice of orbitals often changes a share by 10 to 60% of itself, and typically moves a centre by 0.1 eV, or by 0.3 for an early metal's d and 0.7 for a metal's p."}, "notes": ["Our DFT code projects the states on free atoms' orbitals, made orthogonal by Löwdin's method, and our own script averages over energy, so counts and shares are approximate.", "A shell's centre is the mean energy of the middle 80% of its filled states, over all its element's atoms, and its marks are the means around their 10% and 90% points. Its count includes its share of the bonds, so a formally empty shell has one too.", "Energies are from the Fermi level, and states are counted down to −12 eV, or −17 for Am 6d and Si 3p. A shell may have gaps between its marks, so its centre is a mean and needn't be a level. Weight in a distant band can pull a mark far out, and the centre too.", "In reality the 5f states of Am are much changed by spin–orbit coupling and by correlation, which are left out, so their figures are only a rough guide.", "Densities of states are of both spins, and are converged to about 5%, except beside narrow peaks and in dips. Those at the Fermi level are averaged over about 0.1 eV, so beside a steep edge they take in its tail.", "The rest of the states lies in shells that aren't named, such as most elements' outer s, or in no orbital, as between the atoms. Most metals' empty p shells aren't projected on, so their neighbours' counts and shares take in part of that weight.", "The d shell of Am is wide enough to take in part of the neighbours' states, so its weight in the filled states and at the Fermi level can be too high.", "The remaining notes are on the crystal's structure and ground state.", "Rough estimates, from structures that learned potentials relaxed, put some other structures of this formula higher, and DFT didn't calculate them.", "Nearly all the compounds of Am from which the hull is built are copies of like elements' compounds, so a missing competing phase is likelier than usual.", "A partly filled 5f shell has several states in r²SCAN, and a calculation can end in one that is up to 0.1 eV per atom above the lowest, with another gap and another ranking of the magnetic orders. In our tests, r²SCAN's volumes for metals with moments on americium ran from 4 to 15% too large. In our tests against measurement, r²SCAN bound trivalent americium too weakly, by about 0.8 eV for each Am atom, and tetravalent by 0.4. So it can make americium divalent where it really isn't.", "The ground state's moments on americium are the spins alone, without the orbital moments that spin–orbit coupling brings. In trivalent americium, the usual kind, the orbital moment cancels the spin, so americium may really have no moment.", "DFT can miss strong correlation in the 5f bands of americium, so the real states at the Fermi level may be quite different.", "r²SCAN can give a metal moments that are too large, or that the real one lacks, and can choose the wrong order."], "caution": "The crystal's structure or ground state is in some doubt; see the notes after the results.", "structure": {"cell": {"a": 3.92, "b": 4.325, "c": 18.033}, "sites": [["Am", "2a", 0, 0, 0], ["Am", "4j", 0.5, 0, 0.1871], ["Si", "4i", 0, 0, 0.4352], ["Si", "4j", 0.5, 0, 0.3617]], "relaxed_in": "r²SCAN", "starting_structure": "a guess, made by putting other elements into another crystal's structure, with its cell estimated from like compounds, by learned potentials and a fit to DFT's volumes"}, "values": {"filled_shells": {"Am 6d": {"electrons_per_atom": 2.1, "centre_eV": -2.87, "lower_mark_eV": -8.9, "upper_mark_eV": -0.5}, "Am 5f": {"electrons_per_atom": 6.6, "centre_eV": -0.71, "lower_mark_eV": -1.2, "upper_mark_eV": -0.4}, "Si 3p": {"electrons_per_atom": 2.7, "centre_eV": -3.41, "lower_mark_eV": -7.6, "upper_mark_eV": -1.2}}, "states_at_the_fermi_level_per_eV_per_atom": 0.6, "mean_states_per_eV_per_atom_in_ranges_from_the_fermi_level": {"−1.5 to 0 eV": 2.21, "−0.3 to 0 eV": 0.85, "0 to 0.3 eV": 0.5, "0 to 1.5 eV": 0.5}, "shares_at_the_fermi_level_percent": {"Am 5f": 45, "Am 6d": 35, "Si 3p": 14, "the rest": 5}, "states_at_the_fermi_level_per_eV_per_atom_of_its_element": {"Am 6d": 0.5, "Am 5f": 0.64, "Si 3p": 0.15}}, "ground_state": {"method": "r²SCAN", "program": "our DFT code", "energy_above_hull_meV_per_atom": 0, "magnetic_order": "ferrimagnetic"}, "notes_on_the_results": {"notes": ["Within 1.5 eV of the Fermi level the density of states, per eV and atom and averaged over about 0.1 eV, is highest (5.01) at −0.80 eV. It stays above half of that from −0.97 to −0.38 eV. Within 1.5 eV of the Fermi level it is lowest (0.40) at +0.80 eV.", "The remaining notes are on the crystal's structure and ground state.", "Spin–orbit coupling takes the ground state's density of states at the Fermi level from 0.60 to 1.00 per eV per atom. So large a change may come from a sharp peak, and is then unreliable."]}, "run_times": {"this_property": ["Our DFT code, r²SCAN single point with density of states (7 atoms, 9×9×9 k-mesh, 17×17×17 k-mesh for the density of states, spin-polarised): 36 s on 16 vCPUs (AMD EPYC)."]}}